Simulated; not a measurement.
{"material": "P6₃/mmc Pr(0001) on I4/mmm Mn₂Au(103)", "family": "joints between two conductors", "design": {"substrate": "Mn2Au", "film": "Pr", "fit": 1}, "method": "One abrupt interface between two stoichiometric slabs in vacuum, at 0 K, with the film strained to the substrate. Indices are on the axes of each space group's standard setting. Each crystal was relaxed beforehand in r²SCAN+rVV10 in VASP. The learned potential PET-MAD ranked its faces and endings, and with D3 chose the arrangement, and but for magnetic metals and some other magnets set the film's thinning and inner displacements and each slab's far face, which DFT holds as they are. r²SCAN+rVV10 in our DFT code (PAW, 480 eV, dipole correction) relaxed up to 6 Å on each side of the interface, and the same atoms of each slab alone, for up to three pairs of endings. The values are those of the pair with the highest work of separation less the cost of its two cuts, which is the potential's less what the bare slabs gain in DFT.", "check_against_measurements": {"summary": "The works were compared with published values for 30 pairs. The 6 pairs of solid elements, whose values rest on estimated surface energies, were 0.27 J/m² off (root mean square), but the 24 of a metal on a carbide, nitride or boride, mostly measured as liquid drops and then raised by 28% (the median by which the solid metals' calculated surface energies exceed their liquids' measured surface tensions), were 1.3 J/m² too high on average, and their differences hardly beat predicting none (1.15 against 1.26 J/m²). The work functions of 41 faces, nearly all of elements, were 0.31 eV off, and 0.11 eV too low on average. Works between other compounds, and the distance, are unchecked. About a fifth of the library was added after this comparison: most of its magnets, ordered alloys and semimetals, every crystal of over 24 atoms, and those with Pr, Nd or a noble gas.", "properties": {"work of separation": {"bar": "missed, with an error in a change of 1.18 J/m², against a bar of 0.45 and 1.44 for predicting no change", "least_change_taken_as_resolved": "1.45 J/m²"}, "contact potential": {"bar": "missed, with an error in a change of 0.41 eV, against a bar of 0.30 and 0.82 for predicting no change", "least_change_taken_as_resolved": "0.45 eV"}}}, "warnings": ["r²SCAN often makes a magnetic metal's moments too large, as it may Mn₂Au's.", "The 4f electrons of Pr are held in the core, as for a trivalent atom, by pslibrary's PAW files with an added f projector that was set by agreement with VASP.", "Nothing tests how far the two crystals would react in time, or whether this interface could be grown. Other faces, endings or oxygen contents can give very different values."], "caution": "Some of these results are doubtful; see the notes after them.", "substrate": {"formula": "Mn2Au", "space_group": "I4/mmm", "lattice_lengths_A": [3.306, 3.306, 8.453], "face": "(103)", "cells_in_the_ending": 1, "outer_planes_before_relaxing": "Mn₂Au, Mn₂Au at 2.2 Å", "on_the_relaxed_bare_face": "each element's outermost atom lies at a depth of 0.0 Å for Mn and 0.1 Å for Au", "space_group_note": "The group is that without the spins. The cell was relaxed in a magnetic order of lower symmetry.", "bare_work_function_eV": 4.47}, "film": {"formula": "Pr", "space_group": "P6_3/mmc", "lattice_lengths_A": [3.727, 3.727, 11.948], "face": "(0001)", "cells_in_the_ending": 1, "outer_planes_before_relaxing": "Pr, Pr at 3.0 Å", "note": "The lattice lengths are the unstrained crystal's, and the bare levels the strained film's.", "bare_work_function_eV": 3.35}, "fit": "7 cells of Pr(0001) on 4 of Mn₂Au(103), with [1-100] along [010], in 86.2 Å² and 100 atoms; the film is strained by +2.4% and −0.1% in the plane and −1.5% along its normal", "values": {"work_of_separation_J_per_m2": 2.57, "shortest_distance_across_A": 2.93, "contact_potential_eV": -1.11}, "standard_errors": {}, "definitions": {"work_of_separation_J_per_m2": "The energy to part the interface into two relaxed slabs, with the film still strained.", "shortest_distance_across_A": "The shortest distance between an atom of the substrate and one of the film.", "contact_potential_eV": "The film's work function less the substrate's, on the bare faces that join."}, "search": ["the learned potential PET-MAD, with D3's dispersion, relaxed 32 placings, and has a work of separation of 2.83 J/m² for this one", "Mn₂Au ends, before relaxing and in one cell of its face, in Mn₂Au, Mn₂Au at 2.2 Å", "Pr ends, before relaxing and in one cell of its face, in Pr, Pr at 3.0 Å", "the potential has no spin, and was given V in place of Mn and La in place of Pr", "in the search, magnetic Mn₂Au kept its bulk's structure throughout"], "other_endings": [], "bonding": "shortest distance across 2.93 Å (Pr–Au, the film's atom first); contacts within 1.17 times their covalent radii and 0.7 Å of both atoms' shortest: Pr–Au 9.3 per nm² at 2.93–3.65 Å, Pr–Mn 16.2 per nm² at 3.01–3.71 Å", "magnetism": ["bulk Mn₂Au is antiferromagnetic, with 4.0 µB on Mn, which came lowest from 8 collinear starts in VASP's r²SCAN before it was relaxed, by 216 meV for each magnetic atom; longer and non-collinear orders weren't tried, and the real crystal's may differ", "in our DFT code's spheres, which differ from VASP's, its magnetic atoms nearest the interface have 3.8 to 4.1 µB on Mn, against 4.1 to 4.3 µB on Mn at the bare face; inside the slab they have 3.9 to 4.0 µB on Mn", "Mn₂Au's cells are counted as magnetic ones, and its slab's moments needn't cancel", "with spins started as in the bulk, the joined cell has −6.0 µB, and its parts −0.1"], "moments_of_the_structures_atoms_bohr_magnetons": [4.21, -0.02, -4.13, 3.98, -0.01, -3.96, 3.97, 0.0, -3.97, 3.95, 0.0, -3.97, 3.94, 0.0, -3.91, 3.82, 0.04, -3.97, 4.21, -0.02, -4.13, 3.98, -0.01, -3.96, 3.97, 0.0, -3.95, 3.97, -0.0, -3.93, 3.96, 0.01, -3.93, 3.93, 0.03, -3.98, 4.21, -0.02, -4.13, 3.98, -0.01, -3.96, 3.96, 0.0, -3.94, 3.93, -0.0, -3.97, 3.98, -0.0, -3.92, 4.05, 0.03, -4.03, 4.21, -0.02, -4.13, 3.98, -0.01, -3.96, 3.96, -0.0, -3.96, 3.93, -0.0, -3.99, 3.94, -0.0, -3.92, 3.98, 0.04, -4.07, -0.16, -0.24, -0.14, 0.01, -0.16, -0.23, -0.16, 0.04, -0.17, -0.24, -0.15, -0.01, -0.17, -0.25, -0.14, 0.03, -0.17, -0.24, -0.16, 0.06, -0.17, -0.24, -0.15, 0.05, -0.18, -0.24, -0.16, 0.02], "structure": {"cell_A": [[6.612, 0.0, 0.0], [-3.306, 13.032, 0.0], [0.0, 0.0, 35.84]], "symbols": "Mn Au Mn Mn Au Mn Mn Au Mn Mn Au Mn Mn Au Mn Mn Au Mn Mn Au Mn Mn Au Mn Mn Au Mn Mn Au Mn Mn Au Mn Mn Au Mn Mn Au Mn Mn Au Mn Mn Au Mn Mn Au Mn Mn Au Mn Mn Au Mn Mn Au Mn Mn Au Mn Mn Au Mn Mn Au Mn Mn Au Mn Mn Au Mn Pr Pr Pr Pr Pr Pr Pr Pr Pr Pr Pr Pr Pr Pr Pr Pr Pr Pr Pr Pr Pr Pr Pr Pr Pr Pr Pr Pr", "substrate_atoms": 72, "positions_from_the_learned_potential_A": [[-0.0, 3.88, 7.01], [1.65, 6.07, 7.02], [1.65, 1.73, 7.04], [-0.0, 1.37, 9.15], [1.65, 3.55, 9.17], [0.0, 5.73, 9.18], [1.65, 5.37, 11.3], [1.65, 1.03, 11.31], [0.0, 3.22, 11.33], [1.65, 2.85, 13.44], [0.0, 5.03, 13.46], [0.0, 0.7, 13.47], [1.65, 0.33, 15.59], [0.0, 2.52, 15.6], [1.65, 4.7, 15.61], [-0.0, 4.33, 17.73], [0.0, 0.0, 17.75], [1.65, 2.18, 17.76], [-1.65, 10.4, 7.01], [-0.0, 12.58, 7.02], [0.0, 8.25, 7.04], [-1.65, 7.88, 9.15], [0.0, 10.07, 9.17], [-1.65, 12.25, 9.18], [-0.0, 11.88, 11.3], [-0.0, 7.55, 11.31], [-1.65, 9.73, 11.33], [-0.0, 9.37, 13.44], [-1.65, 11.55, 13.46], [-1.65, 7.22, 13.47], [-0.0, 6.85, 15.59], [-1.65, 9.03, 15.6], [0.0, 11.22, 15.61], [-1.65, 10.85, 17.73], [4.96, 6.52, 17.75], [0.0, 8.7, 17.76], [3.31, 3.88, 7.01], [4.96, 6.07, 7.02], [4.96, 1.73, 7.04], [3.31, 1.37, 9.15], [4.96, 3.55, 9.17], [3.31, 5.73, 9.18], [4.96, 5.37, 11.3], [4.96, 1.03, 11.31], [3.31, 3.22, 11.33], [4.96, 2.85, 13.44], [3.31, 5.03, 13.46], [3.31, 0.7, 13.47], [4.96, 0.33, 15.59], [3.31, 2.52, 15.6], [4.96, 4.7, 15.61], [3.31, 4.33, 17.73], [3.31, 0.0, 17.75], [4.96, 2.18, 17.76], [1.65, 10.4, 7.01], [3.31, 12.58, 7.02], [3.31, 8.25, 7.04], [1.65, 7.88, 9.15], [3.31, 10.07, 9.17], [1.65, 12.25, 9.18], [3.31, 11.88, 11.3], [3.31, 7.55, 11.31], [1.65, 9.73, 11.33], [3.31, 9.37, 13.44], [1.65, 11.55, 13.46], [1.65, 7.22, 13.47], [3.31, 6.85, 15.59], [1.65, 9.03, 15.6], [3.31, 11.22, 15.61], [1.65, 10.85, 17.73], [1.65, 6.52, 17.75], [3.31, 8.7, 17.76], [1.1, 12.65, 28.83], [-1.1, 12.66, 26.08], [4.37, 3.25, 23.24], [2.52, 2.55, 20.11], [4.4, 3.34, 28.83], [2.2, 3.35, 26.08], [4.36, 6.9, 23.12], [2.74, 6.32, 20.49], [1.1, 1.48, 28.83], [5.51, 1.49, 26.08], [1.09, 5.07, 23.12], [-0.83, 4.28, 20.11], [4.4, 7.07, 28.83], [2.2, 7.07, 26.08], [-2.23, 10.64, 23.05], [2.6, 9.9, 20.12], [1.1, 5.2, 28.83], [-1.1, 5.21, 26.08], [1.06, 8.79, 23.24], [-0.7, 8.21, 20.15], [-2.21, 10.79, 28.83], [2.2, 10.8, 26.08], [1.18, 1.35, 23.08], [5.69, 0.6, 20.49], [1.1, 8.93, 28.83], [-1.1, 8.93, 26.08], [1.12, 12.47, 23.18], [-0.8, 11.79, 20.33]], "relaxed_positions_A": [[0.0, 3.88, 7.01], [1.65, 6.07, 7.02], [1.65, 1.73, 7.04], [0.0, 1.37, 9.15], [1.65, 3.55, 9.17], [0.0, 5.73, 9.18], [1.65, 5.37, 11.3], [1.65, 1.03, 11.31], [0.0, 3.22, 11.33], [1.67, 2.84, 13.43], [-0.01, 5.02, 13.45], [-0.0, 0.68, 13.46], [1.64, 0.3, 15.59], [-0.03, 2.5, 15.52], [1.68, 4.67, 15.58], [0.04, 4.29, 17.6], [0.13, -0.12, 17.84], [1.53, 2.21, 17.66], [-1.65, 10.4, 7.01], [0.0, 12.58, 7.02], [0.0, 8.25, 7.04], [-1.65, 7.88, 9.15], [0.0, 10.07, 9.17], [-1.65, 12.25, 9.18], [0.0, 11.88, 11.3], [0.0, 7.55, 11.31], [-1.65, 9.73, 11.33], [-0.01, 9.36, 13.45], [-1.65, 11.55, 13.44], [-1.67, 7.2, 13.46], [-0.06, 6.84, 15.56], [-1.69, 8.99, 15.59], [-0.03, 11.2, 15.61], [-1.66, 10.74, 17.72], [5.02, 6.5, 17.92], [0.05, 8.78, 17.66], [3.31, 3.88, 7.01], [4.96, 6.07, 7.02], [4.96, 1.73, 7.04], [3.31, 1.37, 9.15], [4.96, 3.55, 9.17], [3.31, 5.73, 9.18], [4.96, 5.37, 11.3], [4.96, 1.03, 11.31], [3.31, 3.22, 11.33], [4.93, 2.85, 13.42], [3.31, 5.03, 13.45], [3.31, 0.68, 13.48], [5.0, 0.29, 15.64], [3.32, 2.47, 15.62], [4.94, 4.69, 15.61], [3.28, 4.38, 17.78], [3.3, 0.1, 17.82], [5.0, 2.26, 17.77], [1.65, 10.4, 7.01], [3.31, 12.58, 7.02], [3.31, 8.25, 7.04], [1.65, 7.88, 9.15], [3.31, 10.07, 9.17], [1.65, 12.25, 9.18], [3.31, 11.88, 11.3], [3.31, 7.55, 11.31], [1.65, 9.73, 11.33], [3.32, 9.37, 13.42], [1.65, 11.54, 13.46], [1.66, 7.2, 13.47], [3.33, 6.8, 15.64], [1.7, 9.01, 15.57], [3.32, 11.2, 15.59], [1.64, 10.94, 17.66], [1.52, 6.53, 17.68], [3.33, 8.66, 17.81], [1.22, 12.33, 29.26], [-0.98, 12.33, 26.51], [4.51, 2.94, 23.48], [2.56, 2.69, 20.54], [4.53, 3.02, 29.26], [2.32, 3.02, 26.51], [4.52, 6.64, 23.46], [2.6, 6.45, 20.4], [1.22, 1.16, 29.26], [5.63, 1.16, 26.51], [1.23, 4.8, 23.41], [-0.9, 4.61, 20.45], [4.53, 6.74, 29.26], [2.32, 6.75, 26.51], [-2.1, 10.37, 23.46], [2.39, 10.23, 20.55], [1.22, 4.88, 29.26], [-0.98, 4.89, 26.51], [1.22, 8.5, 23.44], [-0.95, 8.32, 20.49], [-2.09, 10.46, 29.26], [2.32, 10.47, 26.51], [1.21, 1.09, 23.41], [5.7, 0.89, 20.45], [1.22, 8.6, 29.26], [-0.98, 8.61, 26.51], [1.19, 12.24, 23.41], [-0.95, 12.03, 20.46]], "largest_force_eV_per_A": 0.364}, "notes_on_the_results": {"warnings": ["The joined cell has rearranged, moving an atom of Pr in Pr by 3.5 Å, and another search could end elsewhere.", "Alone, the slab of Pr has rearranged, moving an atom of Pr by 2.1 Å, much as in the joined cell. Its bare levels are that slab's, and the work is measured against it.", "Relaxation hadn't settled in the joined cell (0.36 eV/Å)."]}, "run_times": ["structure search with the learned potential PET-MAD and D3 (100 atoms): 172 s on 16 vCPUs (AMD EPYC).", "r²SCAN+rVV10 relaxation of a slab in our DFT code, 4 runs (72 to 100 atoms): 598 to 4,496 s each on 16 vCPUs (AMD EPYC, Intel Xeon).", "r²SCAN+rVV10 single point of a slab in our DFT code, 2 runs (72 to 100 atoms): 67 to 1,659 s each on 60 vCPUs (AMD EPYC, Intel Xeon).", "r²SCAN+rVV10 relaxation of a slab in our DFT code (28 atoms): 398 s on 16 vCPUs (Intel Xeon).", "r²SCAN+rVV10 single point of a slab in our DFT code (28 atoms): 108 s on 16 vCPUs (AMD EPYC)."]}